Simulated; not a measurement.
{"series": "Exchange of hydroxide, oxide or water for C₂H₄O₂, to give Ti(IV) with n × acetate, at a net charge of +2", "what_changes": "the number of ligands, n", "about": "These values are gathered from the members' own records, and the series may have further members that aren't given here. A pair of members is compared in the methods that have both. The methods disagree on it if two put it in opposite orders, each by more than any stated margin, and it's otherwise too close to tell if one is within that margin. Signs are counted likewise. A percentage is null where the mean size is within the margin. Agreement between methods doesn't show that they're right.", "quantities": [{"quantity": "log₁₀ K of exchange, with 12 outer waters", "methods_and_checks": ["Single points in def2-TZVPD and SMD water, with any CCSD(T) in a local approximation (DLPNO) and near its basis limit, on B3LYP-D4's structures and vibrations of the lowest forms that a learned potential proposed, at 25 °C. Any CCSD(T) has ωB97M-V's outer waters. All methods share their arrangements, which scatter by about 6 kJ/mol a solute, so small differences between members may be chance. We found too few measured constants of this sort to check it. As a rough guide, this is the check of our binding constants. Against 553 binding constants that were measured, or follow from measured constants, ωB97M-V's values with 12 outer waters were 2.5 powers of ten off on average (50% of their mean size), with a mean error of +1.8.", "The local approximation can err more for a metal's oxo ions than for other species. On seven such reactions it was within 0.04 eV of canonical CCSD(T) for four, and off by 1.0, 2.2 and 2.3 powers of ten for the rest, the last being for HMnO₄'s pKa with no outer waters, which it puts at −2.0 against the canonical −4.3 (about 50% off)."], "members": [{"member": "n = 1", "note": "[TiO(H₂O)₅]²⁺ + C₂H₄O₂ ⇌ [TiO(C₂H₄O₂)(H₂O)₄]²⁺ + H₂O.", "ωB97M-V": -0.6, "PBE0-D3(BJ)": -0.8, "r²SCAN-D4": 0.1, "CCSD(T)": -1.3}, {"member": "n = 2", "note": "[TiO(C₂H₄O₂)(H₂O)₄]²⁺ + C₂H₄O₂ ⇌ [TiO(C₂H₄O₂)₂(H₂O)₃]²⁺ + H₂O.", "ωB97M-V": -1.9, "PBE0-D3(BJ)": -2.7, "r²SCAN-D4": -1.7}]}, {"quantity": "log₁₀ K of exchange, with no outer waters", "methods_and_checks": ["Single points in def2-TZVPD and SMD water, with any CCSD(T) in a local approximation (DLPNO) and near its basis limit, on B3LYP-D4's structures and vibrations of the lowest forms that a learned potential proposed, at 25 °C. Each species' form was chosen by ωB97M-V, allowing for outer waters, and so needn't be its lowest without them, or in another method. We found too few measured constants of this sort to check it. As a rough guide, this is the check of our binding constants. Against 553 binding constants that were measured, or follow from measured constants, ωB97M-V's values with no outer waters were 9.3 powers of ten off on average (185% of their mean size), with a mean error of +9.3.", "The local approximation can err more for a metal's oxo ions than for other species. On seven such reactions it was within 0.04 eV of canonical CCSD(T) for four, and off by 1.0, 2.2 and 2.3 powers of ten for the rest, the last being for HMnO₄'s pKa with no outer waters, which it puts at −2.0 against the canonical −4.3 (about 50% off)."], "members": [{"member": "n = 1", "note": "[TiO(H₂O)₅]²⁺ + C₂H₄O₂ ⇌ [TiO(C₂H₄O₂)(H₂O)₄]²⁺ + H₂O.", "ωB97M-V": -2.8, "PBE0-D3(BJ)": -2.7, "r²SCAN-D4": -2.7, "LC-ωPBE-D3(BJ)": -2.8, "CCSD(T)": -3.5}, {"member": "n = 2", "note": "[TiO(C₂H₄O₂)(H₂O)₄]²⁺ + C₂H₄O₂ ⇌ [TiO(C₂H₄O₂)₂(H₂O)₃]²⁺ + H₂O.", "ωB97M-V": -3.2, "PBE0-D3(BJ)": -2.3, "r²SCAN-D4": -2.2}]}, {"quantity": "the product's shortest bond from the centre to that ligand, in Å", "methods_and_checks": ["B3LYP-D4 in C-PCM water, with no outer waters. Each species' form was chosen by ωB97M-V, allowing for outer waters, and so needn't be its lowest without them, or in another method."], "members": [{"member": "n = 1", "note": "In [TiO(C₂H₄O₂)(H₂O)₄]²⁺.", "B3LYP-D4": 2.427}, {"member": "n = 2", "note": "In [TiO(C₂H₄O₂)₂(H₂O)₃]²⁺.", "B3LYP-D4": 2.037}]}]}